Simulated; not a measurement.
{"formula": "GaCrNbO6", "space_group": "P4_2nm", "property": "relaxed structure and formation energy", "method": {"name": "r²SCAN", "program": "dft", "known_error": "On oxides and halides in our tests, it missed measured formation enthalpies by 0.07 eV per atom and volumes by 1% on average. Its competing phases and elements may have used any of our builds. Put on one zero, their energies agreed within 0.13 meV per atom in nine of ten, but about one magnetic run in fifty ended in another state."}, "notes": ["A learned potential took the relaxation's first steps, and DFT finished it. No distortion of lower symmetry was looked for, except any that an order of spins or orbitals brings, so the crystal may be unstable against one.", "The hull is built from a list of measured and predicted phases of these elements, in the same method. Most of those were relaxed by a learned potential and then loosely by DFT, which in a few left the potential's cell as it was.", "In our tests the cohesive energies of 22 transition metals missed by 0.4 eV per atom on average, and a compound carries its elements' errors in proportion.", "A label such as O1 counts that element's sites, in the structure's order.", "Our list of phases has no other structure of this formula, so none was compared.", "r²SCAN can choose the wrong magnetic order, or give one to a crystal that really has none."], "caution": "Some of these results are doubtful; see the notes after them.", "values": {"formation_energy_eV_per_atom": -2.369, "energy_above_hull_meV_per_atom": 70, "cohesive_energy_eV_per_atom": 5.68, "band_gap_eV": 0.22, "gap_is_direct": false, "least_direct_gap_eV": 0.26, "density_g_per_cm3": 5.53, "volume_Å3_per_atom": 10.36, "magnetic_order": "ferromagnetic", "kind_of_order_is_decided_in_this_method": true, "net_moment_μB_per_formula_unit": 2.0, "dimensions_of_bonding": 3, "is_polar": true, "nearest_neighbours_Å": {"Cr–O": 1.89, "Ga–O": 1.95, "Nb–O": 1.95}, "neighbours": {"Ga": "6 O (2 at 1.95, 2 at 1.98 and 2 at 2.01 Å) [GaO₆ octahedron, angles 78 to 99°]", "Cr": "6 O (2 at 1.89, 2 at 1.90 and 2 at 1.95 Å) [CrO₆ octahedron, angles 81 to 98°]", "Nb": "6 O (2 at 1.95, 2 at 1.98 and 2 at 2.03 Å) [NbO₆ octahedron, angles 81 to 98°]", "O1": "1 Cr at 1.90 Å, 1 Nb at 1.98 Å and 1 Ga at 1.98 Å", "O2": "1 Nb at 1.95 Å, 1 Cr at 1.95 Å and 1 Ga at 1.95 Å", "O3": "1 Cr at 1.89 Å, 1 Ga at 2.01 Å and 1 Nb at 2.03 Å"}, "shortest_distances_of_other_pairs_Å": {"Cr–Nb": 2.96, "Ga–Cr": 2.97, "Ga–Nb": 3.03}, "lowest_mixture_of_other_formulas": [{"formula": "GaNbO4", "space_group": "C2/m", "share_of_atoms": 0.667, "formation_energy_eV_per_atom": -2.566, "structure_is_from": "the Materials Project"}, {"formula": "CrO2", "space_group": "P4_2/mnm", "share_of_atoms": 0.333, "formation_energy_eV_per_atom": -2.185, "structure_is_from": "the Materials Project"}], "energy_above_that_mixture_meV_per_atom": 70}, "structure": {"cell": {"a": 4.561, "c": 8.966}, "sites": [["Ga", "2a", 0, 0, 0], ["Cr", "2a", 0, 0, 0.3318], ["Nb", "2a", 0, 0, 0.6621], ["O", "4c", 0.1934, 0.1934, 0.1716], ["O", "4c", 0.1969, 0.1969, 0.4975], ["O", "4c", 0.2067, 0.2067, 0.8327]], "relaxed_in": "r²SCAN", "before_relaxation": {"source": "a calculated one from the Alexandria database", "space_group": "P4_2nm", "cell": {"a": 4.636, "c": 9.109}, "sites": [["Ga", "2a", 0, 0, 0], ["Cr", "2a", 0, 0, 0.3315], ["Nb", "2a", 0, 0, 0.662], ["O", "4c", 0.193, 0.193, 0.1705], ["O", "4c", 0.1967, 0.1967, 0.4977], ["O", "4c", 0.2055, 0.2055, 0.8323]]}}, "notes_on_the_results": {"notes": ["Through its 6 O, Ga shares edges with 1 Cr and 1 Nb, and corners with 4 Cr and 4 Nb. Through its 6 O, Cr shares edges with 1 Ga and 1 Nb, and corners with 4 Ga and 4 Nb. Through its 6 O, Nb shares edges with 1 Ga and 1 Cr, and corners with 4 Ga and 4 Cr.", "The formation energy is relative to α-Ga, antiferromagnetic bcc Cr, bcc Nb and O₂ molecules.", "The band gap is indirect, from Z to Γ. Both edges of the gap belong to the majority spin. The least direct gap within one spin lies at a point near k = (0, 0, 0.33). Here k is in the reciprocal axes of the conventional cell.", "Without a U, the gap in r²SCAN of a compound with moments on an open d shell can be several times too narrow."]}, "run_times": {"relaxation_and_ground_state": ["The learned potential PET-OMat, first guess at the structure, which DFT may not use (18 atoms): 13 s on 4 vCPUs (AMD EPYC).", "r²SCAN single point, 9 runs (18 atoms): from 7 s (100 k-points, light settings) to 35 s (100 k-points, spin-polarised, light settings) on 4 vCPUs, summing to 3.2 min.", "r²SCAN single point, 13 runs (spin-polarised): from 7 s (18 atoms, 128 k-points, light settings) to 80 s (72 atoms, 32 k-points, light settings) on 16 vCPUs, summing to 5.7 min.", "r²SCAN relaxation (18 atoms, 100 k-points, spin-polarised, 7 steps): 15 s on 16 vCPUs (Intel Xeon).", "r²SCAN single point with band energies, 3 runs (18 atoms, 256 k-points, spin-polarised): from 20 s (bands at 6 k-points) to 34 s (bands at 73 k-points) on 16 vCPUs (Intel Xeon), summing to 76 s.", "Together these used 2.1 vCPU-hours."]}}